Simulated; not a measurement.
{"material": "amorphous Ni₈₅N₁₅", "nominal_atomic_percent": {"N": 15.0, "Ni": 85.0}, "how_its_cells_were_made": "The learned potential PET-MAD-S 1.6 cooled 6 melts of about 100 atoms (starting temperature 1900 to 2100 K) at 42 to 410 K/ps, with its pressure corrected to DFT's, to 45% of their starting temperature, and then to 300 K in a few ps. VASP, in r²SCAN at one k-point, with collinear spin from a ferromagnetic start, then relaxed each glass's atoms and volume at 0 K. Springs keep nitrogen atoms from pairing while a cell is hot, so a real melt might lose that nitrogen as gas. So fast a quench leaves more disorder than a real glass has, and the composition may really crystallise or unmix.", "cell": "Number 4 of 6. One cell's values scatter about the glass's.", "atoms_in_the_cell": {"N": 14, "Ni": 83}, "structure": {"method": "A learned potential's quench, relaxed in r²SCAN by VASP.", "cubic_cell_side_angstrom": 10.033, "positions_angstrom": {"N": [[5.1, 0.07, 9.21], [9.03, 6.55, 7.52], [0.16, 7.75, 0.5], [2.74, 6.46, 1.44], [7.2, 7.58, 0.02], [8.21, 7.68, 4.6], [5.66, 3.14, 8.8], [9.86, 3.04, 0.01], [8.51, 0.32, 1.19], [2.35, 8.84, 8.92], [2.66, 3.45, 0.23], [6.95, 2.5, 5.45], [6.65, 8.7, 6.92], [3.87, 8.22, 5.97]], "Ni": [[6.84, 0.39, 1.84], [0.22, 4.08, 5.74], [2.02, 0.25, 7.83], [9.81, 6.26, 1.5], [5.15, 7.67, 7.33], [8.7, 2.58, 8.6], [5.35, 6.97, 3.15], [4.19, 3.51, 3.01], [1.27, 4.26, 9.31], [0.75, 2.56, 7.44], [2.89, 0.07, 2.69], [2.9, 2.17, 1.51], [0.47, 8.81, 8.99], [5.96, 5.31, 6.96], [3.87, 6.23, 5.95], [5.45, 9.36, 5.58], [8.06, 4.19, 2.25], [3.48, 5.62, 3.64], [6.09, 6.43, 9.14], [3.25, 7.98, 4.26], [1.71, 3.75, 3.86], [6.7, 2.97, 7.27], [2.78, 2.24, 8.93], [2.79, 2.14, 6.48], [5.79, 4.89, 2.13], [2.98, 1.78, 4.22], [1.57, 6.06, 5.24], [7.12, 0.9, 4.43], [3.04, 9.9, 5.72], [5.61, 5.16, 4.6], [8.5, 2.15, 1.05], [8.68, 2.19, 6.08], [6.03, 2.61, 1.48], [7.4, 6.2, 1.18], [6.54, 3.15, 3.73], [2.69, 7.82, 7.41], [3.71, 3.93, 5.28], [4.36, 3.56, 7.57], [0.6, 1.44, 9.66], [0.34, 3.58, 1.77], [2.36, 10.03, 0.29], [7.81, 4.39, 5.34], [5.01, 1.38, 3.16], [6.79, 4.17, 9.75], [9.01, 4.62, 0.01], [9.24, 2.73, 3.77], [1.92, 7.01, 9.9], [3.43, 8.11, 1.72], [2.48, 4.67, 1.57], [4.63, 0.41, 0.91], [1.16, 9.42, 4.13], [1.63, 6.77, 2.87], [8.31, 4.92, 7.68], [0.76, 6.27, 7.68], [3.79, 5.81, 8.39], [6.76, 7.22, 5.64], [8.5, 8.48, 1.2], [9.73, 0.45, 7.31], [9.2, 6.49, 5.7], [0.76, 8.54, 6.26], [6.56, 8.95, 8.9], [9.86, 5.16, 3.65], [5.12, 1.93, 5.57], [8.88, 6.94, 9.31], [4.42, 3.84, 0.01], [5.0, 9.22, 3.17], [4.14, 8.48, 9.37], [8.52, 0.22, 9.42], [1.03, 1.49, 2.79], [2.21, 4.49, 7.03], [0.78, 1.43, 5.24], [5.89, 8.2, 1.17], [6.32, 1.49, 9.29], [9.1, 0.27, 2.92], [8.89, 9.47, 5.2], [0.89, 8.89, 1.76], [9.64, 7.72, 3.52], [4.39, 6.17, 0.73], [8.5, 8.35, 7.36], [7.21, 8.63, 3.45], [4.46, 0.84, 7.69], [7.25, 0.41, 7.03], [7.62, 6.13, 3.6]]}}, "density": {"method": "The volume that VASP's r²SCAN gave after the learned potential's quench.", "known_error": "Against 31 measured amorphous metals it was 3% high on average, and its root-mean-square error in a change was 9%.", "g_per_cm3": 8.33}}